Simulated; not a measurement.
{"formula": "BaLa2Pt9", "space_group": "R-3m", "property": "Bader charges", "method": {"name": "r²SCAN, with Bader's analysis of the density", "program": "our DFT code", "known_error": "In our tests on over 100 crystals, our DFT code's and VASP's mean charges of an element differed by 0.01 e in the median, and by about 0.3 e at most, in perchlorates, where our DFT code's match a calculation with all the electrons."}, "notes": ["Sites are numbered by element in the order of the structure's list, and are given only where an element's atoms differ by 0.05 e or more.", "A Bader charge is not an oxidation state: in a salt it's usually smaller, and in an alloy it also counts how the atoms share the space.", "Our own script averages the atoms' charges, and gives any maximum of the density on a bond between two like atoms of a non-metal or metalloid to those atoms.", "Electrons between the atoms, as in an electride, count as an atom's unless the density has a maximum there.", "The values leave out spin–orbit coupling."], "values": {"mean_charges_e": {"Ba": 1.31, "La": 1.63, "Pt": -0.51}, "charges_of_unlike_sites_e": {"Pt1": -0.61, "Pt2": -0.35, "Pt3": -0.55}, "mean_basin_volumes_Å3": {"Ba": 21.9, "La": 19.6, "Pt": 19.4}}, "structure": {"cell": {"a": 5.545, "c": 26.581}, "sites": [["Ba", "3a", 0, 0, 0], ["La", "6c", 0, 0, 0.1386], ["Pt", "3b", 0, 0, 0.5], ["Pt", "6c", 0, 0, 0.3318], ["Pt", "18h", 0.1649, 0.8351, 0.2488]], "relaxed_in": "r²SCAN", "starting_structure": "a calculated one from the Alexandria database"}, "ground_state": {"method": "r²SCAN", "program": "our DFT code", "energy_above_hull_meV_per_atom": 25, "magnetic_order": "none"}, "run_times": {"this_property": ["Our DFT code, r²SCAN single point with Bader charges (12 atoms, 392 k-points): 40 s on 4 vCPUs (AMD EPYC)."]}}